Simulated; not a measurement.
{"step": "CH2CHCHCH2* → CH2CHCHCH* + H*", "face": "TiN(100)", "about": "Part of a network of reactions for the thermal atomic layer deposition of TiN on itself. The slab was cut from the crystal at rev-vdW-DF2's lattice (a = 4.230 Å), and is 6.4 Å thick, with its lowest 50% of atoms held and N and Ti outermost. In rev-vdW-DF2 it had the lowest surface energy of 6 endings with the film's own formula, of 6 low-index faces that aren't polar, each in its smallest cell. In rev-vdW-DF2's tests of this slab with Cl, CO and an adatom, a finer k-mesh than the energies' moved an energy of adsorption by up to 0.03 eV (1.4%), a wider cell (where the site was the same) by 0.010 eV (0.5%), and more held layers by 0.12 eV (6.2%), where the percentages are of those energies' mean size. Its low work function can bring the program's warning of density in the vacuum, but 7.5 Å more vacuum moved the energies of NH₃, NH₂ and Br by under 0.001 eV (0.1% of their binding). Vibrations are taken on a rigid slab, so by the reduced mass the stretch of a bond to one of its N, other than H's, can be a quarter or more too low.", "method": "Plane-wave PAW DFT in our DFT code. rev-vdW-DF2 made the structures and vibrations, from starts that learned potentials proposed, and r²SCAN+rVV10, optB88-vdW and RPBE are single points on those structures. optB88-vdW is close kin to rev-vdW-DF2, so their agreement shows little, and RPBE has no dispersion, so it binds large fragments too weakly. A star marks what is adsorbed. Each fragment is alone in its cell on a clean face, where a film that grows is crowded and rough. Energies are electronic, with no zero-point energy unless they say so. The slab is Ti48N48, with its lowest 48 atoms held, in a cell of 1.07 nm² by 25 Å, with a dipole correction. Its k-mesh is 2×2 shifted for structures and 3×3 for energies, which are extrapolated from a Gaussian smearing of 0.2 eV. Each energy had a search for lower electronic states. rev-vdW-DF2's also tested for a magnet, and the other methods have spin only where it found one. Wavenumbers are with the slab held still, so by the reduced mass the stretch of a bond to one of its atoms is too low, by up to about half where that atom is much the lighter. Reactants and products are each at their lowest found, and apart, from runs that aren't among those timed here. Free molecules and solids were relaxed in rev-vdW-DF2 too, in cells and meshes of their own, and each method has one cutoff for them and the slab. Atoms count as bonded within 1.22 times the sum of their covalent radii plus 0.1 Å, and hollows of different stacking aren't told apart.", "search": "The learned potential PET-MAD began 18 scans and 40 guesses with the bonds half made, and refined the lowest, which it also tried at 24 other places. Another learned potential climbed from 32 copies of the lowest tops. DFT tried 4 of the lowest paths, and a lower one may exist. Moves between sites and conformers are taken to be faster than the step. One calculator jumped between all these structures, which is the likely cause of any warning on its trajectory's energy.", "known_errors": ["Against 15 barriers of small molecules on Ru, Rh, Ir and NiAl, derived from measurements (three are those of functionals that match molecular beams, one of them RPBE), the mean absolute error was 0.41 eV (46% of the mean size) in rev-vdW-DF2, 0.50 (55%) in r²SCAN+rVV10, 0.35 (39%) in optB88-vdW and 0.16 (18%) in RPBE. On average rev-vdW-DF2 put the 7 from the gas 0.56 eV (77%) too low, the 5 splittings on the surface 0.29 eV (31%) too low and the 3 recombinations 0.28 eV (22%) too high. In rev-vdW-DF2, 29 differences between them of over 0.2 eV (0.87 on average) were 58% off, and 86% had the right sign. So rev-vdW-DF2 missed our pass mark (0.2 eV and 25%, with differences under 50% off and 85% right in sign). RPBE met it. Trends between faces are barely tested. No measured case had a halogen, a precursor or a large ligand, or was on Mo or a silicide.", "A random 162 steps were searched again on PET-MAD alone, about three times as hard and from another seed. In rev-vdW-DF2 its top was over 0.1 eV lower (about 14% of a typical barrier) in 24, and that much higher in 11. Only 10 of the lower ones were converged saddles that lead to the products, and those were at most 0.5 eV lower.", "As a test of the program alone, VASP made r²SCAN+rVV10 single points on the same structures for 1099 steps of smaller fragments without spin. Its barriers differed from our DFT code's by a mean 0.004 eV (0.6% of their mean size), and by at most 0.03."], "outcome": "The top is a saddle that was converged on DFT's forces, with a negative curvature along its mode. DFT relaxations from its two sides gave the structures before and after it. Those could stop at 0.05 eV/Å, so either may be a shelf and no true minimum.", "top_above_the_reactants_eV": {"rev-vdW-DF2": 1.93, "r²SCAN+rVV10": 2.24, "optB88-vdW": 2.03, "RPBE": 1.95, "range": "0.31 eV, 15% of their mean size (0.31 eV without RPBE)"}, "top_above_the_free_molecule_eV": {"rev-vdW-DF2": 0.83, "r²SCAN+rVV10": 0.69, "optB88-vdW": 0.79, "RPBE": 1.88, "range": "1.19 eV, 114% of their mean size (0.14 eV without RPBE)", "signs": "agree"}, "reaction_energy_eV": {"rev-vdW-DF2": 1.47, "r²SCAN+rVV10": 1.54, "optB88-vdW": 1.4, "RPBE": 1.33, "range": "0.21 eV, 15% of their mean size (0.14 eV without RPBE)", "signs": "agree"}, "rates": {"about": "By transition-state theory, at kT/h over the highest in free energy of the top and the two sides, with no tunnelling, diffusion or count of equivalent paths. Where two fragments meet, a constant is per site, and is to be multiplied by both coverages. The adsorbate's atoms vibrate harmonically on a rigid slab, with imaginary modes and those under 50 cm⁻¹ raised to that, which understates the entropy of what is loosely bound.", "°C": [200, 300, 400], "forward": {"rev-vdW-DF2_zero_point_change_to_the_top_eV": -0.12, "rev-vdW-DF2_prefactor_over_the_top_at_300_°C_per_s": "3.2e+13", "log10_rate_constant_per_s": {"rev-vdW-DF2": [-5.8, -2.4, 0.0], "r²SCAN+rVV10": [-9.1, -5.1, -2.3], "optB88-vdW": [-6.9, -3.3, -0.7], "RPBE": [-6.0, -2.5, -0.1], "range": [3.3, 2.7, 2.3], "range_without_RPBE": [3.3, 2.7, 2.3]}}, "backward": {"rev-vdW-DF2_zero_point_change_to_the_top_eV": 0.02, "rev-vdW-DF2_prefactor_over_the_top_at_300_°C_per_s": "4.4e+12", "log10_rate_constant_per_s": {"rev-vdW-DF2": [7.5, 8.4, 9.1], "r²SCAN+rVV10": [5.0, 6.3, 7.3], "optB88-vdW": [5.7, 7.0, 7.8], "RPBE": [5.9, 7.1, 7.9], "range": [2.5, 2.1, 1.8], "range_without_RPBE": [2.5, 2.1, 1.8]}}, "from_the_gas": {"about": "Of an ideal gas that is trapped at every collision, and then either leaves or takes this step, on 15 sites a nm².", "collisions_per_site_and_s_at_10_Pa": [11000.0, 10000.0, 9200.0], "log10_chance_per_collision": {"rev-vdW-DF2": [-12.3, -10.8, -9.7], "r²SCAN+rVV10": [-10.8, -9.6, -8.7], "optB88-vdW": [-11.8, -10.4, -9.4], "RPBE": [-23.5, -20.1, -17.6], "range": [12.7, 10.5, 8.9], "range_without_RPBE": [1.5, 1.2, 1.0]}}}, "in_rev-vdW-DF2": {"apart": {"CH2CHCHCH2*": "C to 1 Ti (×2)", "CH2CHCHCH*": "C to 1 Ti (×2)", "H*": "H to 1 Ti"}, "along_the_path": {"before": {"eV_against_the_top_on_the_structures_mesh": -1.49, "parting_C1–H2_Å": 1.09, "bonded": "C to 1 Ti (×2)"}, "top": {"eV_against_the_top_on_the_structures_mesh": 0.0, "parting_C1–H2_Å": 1.58, "bonded": "C to 1 Ti (×2); H to 1 N and 1 Ti"}, "after": {"eV_against_the_top_on_the_structures_mesh": -0.16, "parting_C1–H2_Å": 2.19, "bonded": "C to 1 Ti (×2); H to 1 N"}}, "at_the_top": {"bonds_to_the_slab_Å": {"C1–Ti(s)": [2.29], "H2–N(s)": [1.24], "H2–Ti(s)": [1.96], "C8–Ti(s)": [2.67]}, "own_bonds_Å": {"C1–C4": 1.35, "C4–C6": 1.47, "C6–C8": 1.35}, "bader_charge_e": -0.22, "bader_charges_e": {"C1": -0.37, "C4": -0.06, "C6": -0.06, "C8": -0.12}, "work_function_eV": {"clean": 3.17, "with_it": 3.17}, "d_band_centre_of_the_bonded_atoms_when_clean_eV": 0.79, "largest_move_of_a_slab_atom_Å": 0.12, "wavenumbers_cm-1": "1110i 82 91 106 152 224 291 348 390 519 688 738 864 873 942 965 1035 1056 1126 1247 1286 1375 1477 1545 1560 2939 2977 2993 3040 3130", "structure_Å": "C1 0.00 0.00 2.20; H2 1.15 0.16 1.13; H3 -0.37 -0.93 2.65; C4 -0.01 1.07 3.02; H5 -0.45 1.01 4.03; C6 0.56 2.39 2.72; H7 -0.11 3.26 2.81; C8 1.88 2.62 2.54; H9 2.60 1.81 2.60; H10 2.27 3.64 2.48; Ti(s) -0.39 -0.11 -0.05; N(s) 1.79 0.32 0.07; Ti(s) 1.32 2.47 -0.07"}}, "notes": ["No barrier was sought between the gas and its adsorbed state."], "run_times": ["a search for a fragment's poses with the learned potential PET-MAD (106 atoms): 380 s on 16 vCPUs (AMD EPYC).", "a search for a step's saddles with the learned potential PET-MAD (106 atoms): 847 s on 16 vCPUs (AMD EPYC).", "rev-vdW-DF2 search for a saddle and its ends in our DFT code, with the learned potential PET-MAD choosing the steps, 2 runs (106 atoms): 766 to 856 s each on 16 vCPUs (Intel Xeon).", "rev-vdW-DF2 relaxation of a slab in our DFT code (96 atoms): 72 s on 16 vCPUs (Intel Xeon).", "rev-vdW-DF2 single point on a slab in our DFT code, with a search for lower electronic states, 3 runs (96 to 106 atoms): 53 to 497 s each on 16 vCPUs (AMD EPYC, Intel Xeon).", "r²SCAN+rVV10 single point on a slab in our DFT code, with a search for lower electronic states, 2 runs (96 to 106 atoms): 141 to 316 s each on 16 vCPUs (AMD EPYC, Intel Xeon).", "optB88-vdW single point on a slab in our DFT code, with a search for lower electronic states, 2 runs (96 to 106 atoms): 53 to 122 s each on 16 vCPUs (AMD EPYC).", "RPBE single point on a slab in our DFT code, with a search for lower electronic states, 2 runs (96 to 106 atoms): 46 to 125 s each on 16 vCPUs (AMD EPYC, Intel Xeon).", "searches for saddles and their ends with a learned potential, and not DFT (106 atoms): 32 s on one shared H100.", "rev-vdW-DF2 force constants of an adsorbate by finite differences in our DFT code, 2 runs (106 atoms): 673 to 1,145 s each on 16 vCPUs (Intel Xeon)."]}